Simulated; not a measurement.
{"guest": "O", "face": "ε-TaN(10-11)", "about": "O on the face and between the atoms under it. That bears on whether it gathers at the face of a growing film of TaN, or is buried in it. The face was cut from the crystal with a = 5.21, c = 2.91 Å, with N outermost.", "coverage": "8 O atoms in the cell, or 9.5 on each nm². One goes under the face while the others stay on their sites.", "method": "Plane-wave PAW DFT in VASP 6.6.1, with its usual datasets at 450 eV. rev-vdW-DF2 made the structures, from the proposals of the learned potential PET-MAD. RPBE, BEEF-vdW and r²SCAN+rVV10 are single points on those, with all lengths scaled to each one's own lattice. The face is an ideal one, in a small cell with no other defect, and energies are electronic unless they say otherwise. The slab is Ta45N45, 11.6 Å thick with its lowest 33 atoms held, in a cell of 0.84 nm² by 25.2 Å. Its k-mesh is 2×2 shifted for structures and 4×4 shifted for energies, which are extrapolated from a Gaussian smearing of 0.2 eV, and have a dipole correction. The slab's runs have no spin, and each state was tested for a magnet from one start in rev-vdW-DF2. Against rev-vdW-DF2's, lengths are +0.8% in RPBE, +0.4% in BEEF-vdW, -0.2% in r²SCAN+rVV10. A depth is measured from the surface that a ball of radius 4 Å traces as it rolls over the film's nuclei. An atom is on the face where that is negative, shallow down to 2.15 Å, and deep from there to 4.3 Å.", "search": "PET-MAD relaxed 64 layers on the lone atom's sites, and DFT 2 of them. The layer is the lowest whose atoms all stay apart and on the face. It was then lowered by 1 move of a single atom to a better site on the face. The atom that goes under is PET-MAD's most weakly bound, among those whose removal moves no other by over 0.9 Å, if there are any. PET-MAD relaxed 480 starts of that atom, on the face and under it, and found 93 minima that leave the other atoms on their sites. DFT relaxed the lowest few of each zone. A zone's state is the lowest that ended there. Any structure in which whole planes of the film had slid was set aside, even if lower, since these values are for the unfaulted film. PET-MAD then tried 96 bands between near minima, and 48 pushes of the atom. A top is the highest saddle that DFT converged on the lowest route that was found between two states, and was followed down on both sides. A route may begin at any site on the face whose depth is less than −0.8 Å, since moves along the face are taken to be easier. A lower state or route may exist, and a hop this near the face needn't have the bulk's barrier. Last, as a test, each buried state with a film atom over 0.6 Å off its clean site was shaken at random, by about 0.08 Å an atom, and relaxed again. One such shake can miss an unstable state.", "known_errors": ["Our check against measurements, mostly quoted ones, had only lone atoms in pure metals, with no halogen and only two on a lattice site. It added the interstitials' zero-point energies. For the deepest H's energy against the enthalpy of solution in the bulk, in 14 cases (H), rev-vdW-DF2 was off by a mean 0.11 eV (24% of their mean size), and by 21% in the changes between them, which met our mark. The first figure is 42% in RPBE, 52% in BEEF-vdW and 23% in r²SCAN+rVV10. For the face's state against the deepest, beside the enthalpy of segregation, in 15 cases (C, S, Si and H), rev-vdW-DF2 was off by a mean 0.29 eV (23% of their mean size), and by 56% in the changes between them, which missed our mark. The first figure is 25% in RPBE, 25% in BEEF-vdW and 30% in r²SCAN+rVV10. Those on a lattice site were off by 0.70 eV (50%) and 0.75 eV (79%), against measurements that we had marked beforehand as weak.", "For the barriers against measured ones, most of which are of diffusion in the bulk and were set beside the inner hop's, in 15 cases (C, H, N and O), rev-vdW-DF2 was off by a mean 0.24 eV (18% of their mean size), and by 34% in the changes between them, which missed our mark. The first figure is 17% in RPBE, 19% in BEEF-vdW and 19% in r²SCAN+rVV10.", "In random samples, the differences between a case's states and tops moved by a mean 0.01 eV (1% of their mean size) and at most 0.10 eV, in 174 cases, with two more k-points each way in rev-vdW-DF2. Lone atoms' formation energies then moved by a mean 0.01 eV (1% of their mean size) and at most 0.14 eV, in 171 cases. The Bader charges' grid wasn't tested.", "Our DFT code, a second code with its own datasets, differed on the energies between states and tops by a mean 0.02 eV (1% of their mean size) and at most 0.14 eV, in 122 cases, and in r²SCAN+rVV10 by a mean 0.02 eV (1% of their mean size) and at most 0.15 eV, in 122 cases. It didn't repeat the formation energies.", "On lattice sites, a larger slab moved those differences in rev-vdW-DF2 by a mean 0.11 eV (13% of their mean size) and at most 0.53 eV, in 18 cases, and the formation energies by a mean 0.09 eV (5% of their mean size) and at most 0.59 eV, in 20 cases.", "Between the atoms, a larger slab moved those differences in rev-vdW-DF2 by a mean 0.08 eV (4% of their mean size) and at most 0.37 eV, in 9 cases, and the formation energies by a mean 0.05 eV (4% of their mean size) and at most 0.20 eV, in 9 cases.", "With three times the starts, on the same potential, 1 of 119 states and 1 of 15 tops were new or over 0.05 eV lower."], "states": {"on the face": {"mean_formation_energy_eV": {"from": "H2O less H2, in the gas", "rev-vdW-DF2": -1.33, "RPBE": -1.03, "BEEF-vdW": -1.32, "r²SCAN+rVV10": -1.48, "range": "0.45 eV, 35% of their mean size", "signs": "agree"}, "in_rev-vdW-DF2": {"depth_Å": -1.39, "height_over_the_clean_face's_outermost_atoms_Å": 0.56, "nearest_neighbours_Å": {"Ta": [1.9, 2.01]}, "nearest_other_guest_Å": 2.64, "bader_charge_e": -1.06, "largest_move_of_a_film_atom_Å": 1.8, "strain_energy_of_the_film_without_its_guests_on_the_structures_mesh_eV": 14.18, "wavenumbers_cm-1": "296 493 634", "it_and_its_neighbours_Å": "O 0.00 0.00 0.56; Ta -1.81 -0.26 0.06; Ta 0.98 -0.21 -1.18; O 4.33 -2.62 0.79; O -1.58 -2.11 0.71; O 3.61 1.02 1.00; O 0.85 -3.27 1.57; O -4.18 3.07 0.55; O -0.29 3.99 0.87; O -3.35 -0.11 1.35"}}, "shallow": {"energy_over_that_on_the_face_eV": {"signs": "differ"}, "in_rev-vdW-DF2": {"depth_Å": 1.31, "height_over_the_clean_face's_outermost_atoms_Å": -1.71, "nearest_neighbours_Å": {"Ta": [2.13, 2.15, 2.21, 2.21], "N": [2.56, 2.57, 2.58]}, "nearest_other_guest_Å": 2.69, "bader_charge_e": -1.23, "largest_move_of_a_film_atom_Å": 1.18, "strain_energy_of_the_film_without_its_guests_on_the_structures_mesh_eV": 12.9, "wavenumbers_cm-1": "394 511 527"}}, "deep": {"energy_over_that_on_the_face_eV": {"signs": "agree"}, "in_rev-vdW-DF2": {"depth_Å": 3.03, "height_over_the_clean_face's_outermost_atoms_Å": -3.81, "nearest_neighbours_Å": {"Ta": [2.02, 2.04, 2.06, 2.08], "N": [2.38, 2.4, 2.41, 2.42, 2.44]}, "nearest_other_guest_Å": 4.47, "bader_charge_e": -1.19, "largest_move_of_a_film_atom_Å": 0.86, "strain_energy_of_the_film_without_its_guests_on_the_structures_mesh_eV": 10.93, "wavenumbers_cm-1": "586 659 686", "it_and_its_neighbours_Å": "O 0.00 0.00 -3.81; Ta 1.48 -1.37 -3.68; Ta 0.46 1.88 -3.17; Ta -1.55 -0.92 -2.81; Ta -0.45 0.54 -5.77; N -1.30 1.20 -2.20; N 2.22 0.73 -3.24; N -2.19 -0.11 -4.81; N -0.46 -2.34 -4.24; N 1.27 -0.62 -5.79; O -3.11 3.85 0.25; O 0.83 4.59 0.85; O -0.37 -1.26 0.84; O 2.89 3.08 1.18; O 1.42 0.74 0.37; O -4.13 1.47 0.78; O 1.89 -2.62 1.07"}}}, "barriers": {"rates": "By transition-state theory for one atom, at kT/h over the highest in free energy of the top and the two states, with no tunnelling or count of equivalent paths. Only that atom vibrates, harmonically and as in rev-vdW-DF2, with modes under 50 cm⁻¹ raised to that. At a top it has the two modes across its own motion.", "°C": [200, 300, 400], "from the face to the shallow state": {"route": "PET-MAD's route has 3 saddles, of which DFT tried the highest 1.", "inward": {"rev-vdW-DF2_zero_point_change_to_the_top_eV": -0.02, "rev-vdW-DF2_prefactor_at_300_°C_per_s": "1.0e+13"}, "top_in_rev-vdW-DF2": {"height_over_the_clean_face's_outermost_atoms_Å": 1.83, "nearest_neighbours_Å": {"Ta": [1.75]}, "nearest_other_guest_Å": 2.84, "bader_charge_e": -0.87, "largest_move_of_a_film_atom_Å": 1.61, "strain_energy_of_the_film_without_its_guests_on_the_structures_mesh_eV": 14.7, "wavenumbers_cm-1": "203 854"}, "minima_on_its_two_sides_in_rev-vdW-DF2": {"outer": {"is": "on the face", "eV_against_the_top_on_the_structures_mesh": -1.53}, "inner": {"is": "with one of the film's atoms moved by over 1.5 Å", "depth_Å": -1.42, "eV_against_the_top_on_the_structures_mesh": -2.86}}}, "from the shallow state to the deep state": {"route": "PET-MAD's route has 7 saddles, of which DFT tried the highest 2. DFT tried the tops of 2 routes.", "inward": {"barrier_eV": {"rev-vdW-DF2": 2.5, "RPBE": 2.21, "BEEF-vdW": 2.23, "r²SCAN+rVV10": 2.49, "range": "0.29 eV, 12% of their mean size"}, "rev-vdW-DF2_zero_point_change_to_the_top_eV": 0.0, "rev-vdW-DF2_prefactor_at_300_°C_per_s": "5.9e+12", "log10_rate_constant_per_s": {"rev-vdW-DF2": [-13.9, -9.2, -5.9], "RPBE": [-10.7, -6.6, -3.7], "BEEF-vdW": [-10.9, -6.8, -3.9], "r²SCAN+rVV10": [-13.7, -9.0, -5.8], "range": [3.2, 2.6, 2.2]}}, "outward": {"no_single_barrier_or_rate": "On PET-MAD the route passes a minimum 0.5 eV under this state, at a depth of 3.1 Å, from which it has to climb 1.8 eV. If it is that deep, it would hold the atom, and the top's height wouldn't give the time that this way takes.", "top_over_this_state_eV": {"rev-vdW-DF2": 1.28, "RPBE": 0.81, "BEEF-vdW": 0.83, "r²SCAN+rVV10": 1.2, "range": "0.47 eV, 46% of their mean size"}}, "top_in_rev-vdW-DF2": {"depth_Å": 2.18, "height_over_the_clean_face's_outermost_atoms_Å": -2.9, "nearest_neighbours_Å": {"Ta": [1.95, 2.0, 2.1], "N": [2.31, 2.32]}, "nearest_other_guest_Å": 2.64, "bader_charge_e": -1.18, "largest_move_of_a_film_atom_Å": 2.0, "strain_energy_of_the_film_without_its_guests_on_the_structures_mesh_eV": 14.59, "wavenumbers_cm-1": "606 768"}, "minima_on_its_two_sides_in_rev-vdW-DF2": {"outer": {"is": "with one of the film's atoms moved by over 1.5 Å", "depth_Å": 1.1, "eV_against_the_top_on_the_structures_mesh": -1.33}, "inner": {"is": "with one of the film's atoms moved by over 1.5 Å", "depth_Å": 2.95, "eV_against_the_top_on_the_structures_mesh": -0.48}}}}, "doubts": ["Some of these results are doubtful; see the notes after them."], "notes_on_the_results": {"doubts": ["The layer has rebuilt the face, with one of the film's atoms 1.8 Å off its clean site. The film's sites are counted from that form, and other such forms may be lower.", "The state on the face isn't the lowest that was found. A structure with one of the film's atoms moved by over 1.5 Å lies 0.88 eV lower, in rev-vdW-DF2 on the structures' mesh, and such structures weren't sought for themselves.", "The shallow state has a whole plane of the film shifted sideways by 0.6 Å, so its energy may depend on the slab's size.", "The deep state has a whole plane of the film shifted sideways by 0.7 Å, so its energy may depend on the slab's size.", "The deep state isn't the lowest that was found. A structure with one of the film's atoms moved by over 1.5 Å lies 0.27 eV lower, in rev-vdW-DF2 on the structures' mesh, and such structures weren't sought for themselves.", "The top before the deep state has a whole plane of the film shifted sideways by 1.1 Å, so its energy may depend on the slab's size."]}, "run_times": ["rev-vdW-DF2 single points on a crystal at several volumes in VASP (6 atoms): 472 s on 16 vCPUs (AMD EPYC).", "RPBE single points on a crystal at several volumes in VASP (6 atoms): 100 s on 16 vCPUs (AMD EPYC).", "BEEF-vdW single points on a crystal at several volumes in VASP (6 atoms): 478 s on 16 vCPUs (AMD EPYC).", "r²SCAN+rVV10 single points on a crystal at several volumes in VASP (6 atoms): 345 s on 16 vCPUs (Intel Xeon).", "a search with the learned potential PET-MAD, 11 runs (90 to 98 atoms): 47 to 7,848 s each on 16 vCPUs (AMD EPYC, Intel Xeon).", "rev-vdW-DF2 relaxation of a slab in VASP, with the learned potential PET-MAD choosing the steps, 26 runs (90 to 98 atoms): 581 to 3,592 s each on 16 vCPUs (AMD EPYC, Intel Xeon).", "rev-vdW-DF2 single point on a slab in VASP, with Bader's charges by critic2, 9 runs (90 to 98 atoms): 901 to 1,543 s each on 16 vCPUs (AMD EPYC).", "RPBE, BEEF-vdW and r²SCAN+rVV10 single points on a slab in VASP, 6 runs (90 to 98 atoms): 3,334 to 5,748 s each on 16 vCPUs (AMD EPYC, Intel Xeon).", "rev-vdW-DF2 test for spin in VASP (90 atoms): 1,275 s on 16 vCPUs (Intel Xeon).", "rev-vdW-DF2 test for spin, force constants of a guest, and single point without it in VASP, 6 runs (98 atoms): 1,547 to 2,732 s each on 16 vCPUs (AMD EPYC, Intel Xeon).", "rev-vdW-DF2 search for a saddle in VASP, with the learned potential PET-MAD choosing the steps, 6 runs (98 atoms): 1,343 to 2,763 s each on 16 vCPUs (AMD EPYC, Intel Xeon).", "rev-vdW-DF2 relaxations from a saddle's two sides in VASP, with the learned potential PET-MAD choosing the steps, 3 runs (98 atoms): 2,224 to 6,061 s each on 16 vCPUs (AMD EPYC).", "rev-vdW-DF2 band between two minima in VASP, with the learned potential PET-MAD choosing the steps, 2 runs (98 atoms): 15,890 to 16,168 s each on 32 vCPUs (AMD EPYC, Intel Xeon).", "rev-vdW-DF2 relaxation of a molecule, and its single points in four functionals, in VASP, 2 runs (2 to 3 atoms): 132 to 209 s each on 16 vCPUs (AMD EPYC)."]}